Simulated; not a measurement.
{"formula": "Ni6PtSb", "space_group": "P-6m2", "property": "magnetic ground state among collinear orders", "method": {"name": "r²SCAN", "program": "dft", "known_error": "On metals of V to Ni other than oxides and halides in our tests, it told rightly whether a magnet has a net moment or is an antiferromagnet in 82 of 96, made strong magnets' net moments 14% too large on average, and gave moments to 13 of 22 that have no magnetic order. Its competing phases and elements may have used any of our builds. Put on one zero, their energies agreed within 0.13 meV per atom in nine of ten, but about one magnetic run in fifty ended in another state."}, "notes": ["The moments are spins alone, and a site's is that within a sphere whose radius is about 0.4 of its atom's shortest bond.", "A label such as Ni1 counts that element's sites, in the structure's order.", "The values with spin–orbit coupling rest on a further run, with no atom moved and the spins started along c. All the others leave it out.", "Moments that are too large can reverse the polarisation's sign, as they do in iron.", "In our tests r²SCAN made most magnetic metals' net moments too large, a few by over half. A weak moment can be several times too large, and even a large one may not be real."], "caution": "Some of these results are doubtful; see the notes after them.", "structure": {"cell": {"a": 5.161, "c": 4.232}, "sites": [["Ni", "3j", 0.5075, 0.4925, 0], ["Ni", "3k", 0.8308, 0.1692, 0.5], ["Pt", "1a", 0, 0, 0], ["Sb", "1d", "1/3", "2/3", 0.5]], "relaxed_in": "r²SCAN", "starting_structure": "a calculated one from the Alexandria database"}, "values": {"magnetic_order": "ferromagnetic", "kind_of_order_is_decided_in_this_method": true, "net_moment_μB_per_formula_unit": 3.18, "magnetisation_T": 0.38, "site_moments_μB": {"Ni1": 0.56, "Ni2": 0.49, "Pt": 0.3}, "spin_polarisation_at_fermi_level_percent": -66, "with_spin_orbit": {"sizes_of_spin_moments_μB": {"Ni": 0.53, "Pt": 0.29}, "net_spin_moment_μB_per_formula_unit": 3.24}, "without_it_on_the_same_k_points": {"sizes_of_spin_moments_μB": {"Ni": 0.57, "Pt": 0.31}, "net_spin_moment_μB_per_formula_unit": 3.43}, "list_of_orders": [{"order": "parallel spins", "energy_meV_per_magnetic_atom": 0}, {"order": "spins opposed in half of the Ni1–Ni2 pairs at 2.56 Å and none of the Ni2–Ni2 pairs at 2.62 Å (0.4 μB on Ni and 0.1 μB on Pt)", "energy_meV_per_magnetic_atom": 9.4}, {"order": "spins opposed in none of the Ni1–Ni2 pairs at 2.56 Å and 2/3 of the Ni2–Ni2 pairs at 2.62 Å (0.4 μB on Ni and 0.1 μB on Pt)", "energy_meV_per_magnetic_atom": 9.5}]}, "ground_state": {"method": "r²SCAN", "program": "dft", "energy_above_hull_meV_per_atom": 63}, "notes_on_the_results": {"notes": ["By their coarse meshes of k-points, the list's energies can be several meV off.", "The polarisation is averaged over about 0.1 eV, and is negative since it favours the minority spin.", "This is the lowest state found from 12 collinear starts. The list's distances and energies, per Ni or Pt atom, are from rougher runs with fewer k-points, on the structure relaxed from parallel spins. With the two compared states relaxed and with the full k-points, the best other state lies 7.5 meV per Ni or Pt atom higher. The list leaves out further states, from +9.6 up."]}}